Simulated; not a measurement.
{"formula": "AlF3", "space_group": "Pm-3m", "property": "band gap", "method": {"name": "HSE06, without phonons or spin–orbit coupling, but for the values that name the coupling", "program": "dft"}, "notes": ["The remaining notes are on the crystal's structure and ground state.", "A real form can lie above another if it is made at high pressure or temperature. DFT can also misrank two forms, as r²SCAN puts rutile above anatase, and hcp Co above bcc."], "structure": {"cell": {"a": 3.596}, "sites": [["Al", "1a", 0, 0, 0], ["F", "3d", 0.5, 0, 0]], "relaxed_in": "r²SCAN", "starting_structure": "a calculated one from the Materials Project"}, "values": {"band_gap_eV": 10.12, "gap_type": "indirect", "valence_top_at": "R", "conduction_bottom_at": "Γ", "least_direct_gap_eV": 10.95, "least_direct_gap_at": "Γ", "band_gap_with_spin_orbit_eV": 10.11}, "measured": ["Measured on AlF3 (R-3c): band gap 11.0 eV (approximate value)."], "ground_state": {"method": "r²SCAN", "program": "dft", "energy_above_hull_meV_per_atom": 10, "band_gap_eV": 8.66, "magnetic_order": "none"}, "notes_on_the_results": {"notes": ["The gap with spin–orbit coupling is HSE06's, less the 0.01 eV that the coupling takes from the gap in r²SCAN on this structure.", "The remaining notes are on the crystal's structure and ground state.", "The crystal's relaxation began in space group P321 with 12 atoms in the primitive cell, and ended within 0.03 Å of the higher symmetry of space group Pm-3m.", "The crystal lies 10 meV per atom above another structure of this formula, a measured one (COD 1000467) in space group R-3c."], "on_the_method": {"known_error": "In our tests on 19 halides to which it gave over 6 eV, HSE06 was 2 eV narrower than the measured gap on average."}}, "run_times": {"this_property": ["HSE06 single point with band energies (4 atoms, 108 k-points, bands at 1 k-point): 4 s on 16 vCPUs (AMD EPYC).", "r²SCAN+SOC single point with band energies (4 atoms, 256 k-points, with a search for the band edges over many further k-points): 6 s on 4 vCPUs (AMD EPYC).", "Together these used 88 vCPU-seconds.", "Of these, the runs added for a study of the band edges with spin–orbit coupling (methods run: r²SCAN+SOC) used 24 vCPU-seconds.", "A calculation may also rest on runs that weren't added for it."]}}